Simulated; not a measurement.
{"formula": "Ba2S3", "space_group": "Cm", "property": "band gap", "method": {"name": "HSE06, without phonons or spin–orbit coupling, but for the values that name the coupling", "program": "dft", "known_error": "In our tests on 150 semiconductors to which it gave 1 to 4 eV, HSE06 missed the measured gap by 0.3 eV on average, and was up to about 1 eV too narrow in ionic ones."}, "notes": ["HSE06's band edges were sought on its k-mesh, at points where the ground state's bands lie at or near their edges, and where its own levels pointed to a narrower gap. So a place that symmetry doesn't fix is usually taken from those bands, and is only rough.", "Coordinates of k are in the reciprocal axes of the conventional cell."], "caution": "The crystal's structure or ground state is in some doubt; see the notes after the results.", "values": {"band_gap_eV": 2.92, "gap_type": "indirect", "valence_top_at": "zone-boundary point k = (1, 0, −0.5)", "conduction_bottom_at": "near k = (0.42, 0, 0.07)", "least_direct_gap_eV": 2.99, "least_direct_gap_at": "zone-boundary point k = (0.5, 0.5, 0)", "band_gap_with_spin_orbit_eV": 2.91}, "structure": {"cell": {"a": 8.028, "b": 6.013, "c": 6.46, "beta": 98.42}, "sites": [["Ba", "2a", 0, 0, 0], ["Ba", "2a", 0.3862, 0, 0.475], ["S", "2a", 0.0028, 0, 0.5165], ["S", "2a", 0.3953, 0, 0.9637], ["S", "2a", 0.6362, 0, 0.1497]], "relaxed_in": "r²SCAN+rVV10", "starting_structure": "a calculated one from the Alexandria database"}, "ground_state": {"method": "r²SCAN+rVV10", "program": "dft", "energy_above_hull_meV_per_atom": 86, "band_gap_eV": 2.19, "magnetic_order": "none"}, "notes_on_the_results": {"notes": ["The gap with spin–orbit coupling is HSE06's, less the 0.01 eV that the coupling takes from the gap in r²SCAN on this structure.", "The remaining notes are on the crystal's structure and ground state.", "Another structure of this formula, one from the Materials Project in space group I4_1md, lies 46 meV per atom below the crystal."]}, "run_times": {"this_property": ["HSE06 single point with band energies (5 atoms, 75 k-points, bands at 8 k-points): 13 s on 16 vCPUs (AMD EPYC).", "r²SCAN single point, 2 runs (5 atoms): 5 s (60 k-points) and 8 s (240 k-points) on 4 vCPUs (AMD EPYC).", "r²SCAN single point with band energies, 3 runs (5 atoms, 60 k-points): from 6 s (bands at 11 k-points) to 12 s (bands at 114 k-points) on 4 vCPUs (AMD EPYC), summing to 27 s.", "r²SCAN+SOC single point with band energies (5 atoms, 60 k-points, with a search for the band edges over many further k-points): 16 s on 16 vCPUs (AMD EPYC).", "Together these used 10 vCPU-minutes.", "Of these, the runs added for a study of the band edges with spin–orbit coupling (methods run: r²SCAN, r²SCAN+SOC) used 6.9 vCPU-minutes.", "A calculation may also rest on runs that weren't added for it."]}}